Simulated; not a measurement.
{"formula": "Li2ZnGe", "space_group": "F-43m", "property": "piezoelectric response", "method": {"name": "r²SCAN, from the Berry phases and stresses of strained cells, the Born charges and the vibrations at Γ, at 0 K", "program": "dft", "known_error": "In our tests of r²SCAN on three crystals like wurtzite, d₃₃ was 2 to 20% from the measured one, and a soft crystal's coefficients, or those whose electrons' and atoms' parts largely cancel, can be much further off."}, "notes": ["The coefficients are the independent ones of one domain, in Voigt's notation, with x along a and y in the plane of a and b. e is for a held strain, and d for a free crystal. Both change sign in the inverted crystal.", "The remaining notes are on the crystal's structure and ground state.", "A real form can lie above another if it is made at high pressure or temperature. DFT can also misrank two forms, as r²SCAN puts rutile above anatase, and hcp Co above bcc."], "caution": "Some of these results are doubtful; see the notes after them.", "values": {"largest_longitudinal_e_C_per_m2": 1.05, "largest_longitudinal_d_pC_per_N": 7.6, "largest_shear_d_pC_per_N": 13.2, "size_of_hydrostatic_d_pC_per_N": 0.0, "largest_longitudinal_g_mV_m_per_N": 25.9, "largest_thickness_coupling_k2_percent": 2.6, "largest_shear_thickness_coupling_k2_percent": 4.1, "largest_clamped_film_e31f_C_per_m2": 0.91, "largest_harvesting_figure_GPa": 2.9, "e_C_per_m2": {"e14": -0.91}, "d_pC_per_N": {"d14": -13.2}, "elastic_constants_GPa": {"C11": 95.1, "C12": 37.1, "C44": 69.1}}, "structure": {"cell": {"a": 6.099}, "sites": [["Li", "4a", 0, 0, 0], ["Li", "4c", 0.25, 0.25, 0.25], ["Zn", "4b", 0.5, 0.5, 0.5], ["Ge", "4d", 0.75, 0.75, 0.75]], "relaxed_in": "r²SCAN", "starting_structure": "a measured one from the Crystallography Open Database"}, "ground_state": {"method": "r²SCAN", "program": "dft", "energy_above_hull_meV_per_atom": 25, "magnetic_order": "none"}, "notes_on_the_results": {"notes": ["The longitudinal e is largest in size along [111], at −1.05 C/m². Of that, −0.60 comes from the electrons with the atoms held, and −0.45 from the atoms' shifts, to which the vibration at 170 cm⁻¹ (50% Zn and 49% Ge, by kinetic energy) gives −0.63.", "A plate's most nearly longitudinal thickness vibration has a coupling k² of up to 2.6%, with the plate's normal along [111]. Along it, the static permittivity with the cell held is 31.9, and the stiffness against stretching is 149 GPa. A shear thickness vibration's k² is up to 4.1%, with the normal along [110]. Its motion is along (x, y, z) = (0.00, 0.00, 1.00), with an e of 0.91 C/m² in size and a stiffness at zero field of 69.1 GPa. The static permittivity along that normal is 31.9.", "In a film that its substrate holds in the plane, the transverse coefficient e₃₁,f, which is the charge on its faces for a stretch in the plane, is up to 0.91 C/m² in size, with the film's normal along [001]. With that normal, e₃₁,f is −0.91 C/m² for a stretch along (x, y, z) = (0.71, 0.71, 0.00), against +0.91 for one across that. Of the −0.91, −0.52 comes from the electrons with the atoms held, and −0.39 from the atoms' shifts, to which the vibration at 170 cm⁻¹ (50% Zn and 49% Ge, by kinetic energy) gives −0.55. The harvesting figure e₃₁,f²/ε is up to 2.9 GPa, with the normal along [001], where the film's relative permittivity is 31.9.", "In size, the largest longitudinal d is 7.6 pC/N, along [111]. The largest voltage coefficient g of a plate with electrodes on its faces, which is d over the free crystal's permittivity, both along its normal, is 25.9 mV m/N, along [111]. The largest shear coefficient of any cut is 13.2 pC/N in size, with the field along [001], and the shear in the plane normal to the field. The crystal isn't polar, so an equal pressure on all sides gives no polarisation.", "A run warned that its k-mesh is coarse for the Berry phase, since the states at two neighbouring points overlap by only 0.71. So e and the figures that follow from it may be off, by an amount that we haven't tested.", "The remaining notes are on the crystal's structure and ground state.", "The crystal lies 25 meV per atom above another structure of this formula, one from the Materials Project in space group P-3m1.", "In r²SCAN, a gap as narrow as this crystal's is often half the real one, or less."]}, "run_times": {"this_property": ["r²SCAN DFPT Γ-point phonons, permittivity and Born charges with their ground state (4 atoms, 7×7×7 k-mesh, 11×11×11 k-mesh for the density and further k-points of its own for the field's response): 21 s on 4 vCPUs (AMD EPYC).", "r²SCAN single point with Berry-phase polarisation, 3 runs (4 atoms, 11×11×11 k-mesh): 4 to 7 s each on 4 vCPUs (AMD EPYC), summing to 18 s.", "Together these used 2.6 vCPU-minutes."]}}